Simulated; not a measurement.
{"material": "amorphous Sn₅₄Ga₃₀In₁₆ oxide", "family": "amorphous oxide semiconductors", "design": {"base": "Sn", "second": "Ga", "second_percent": 30, "third": "In", "third_percent": 16, "fourth": null, "fourth_percent": 0}, "nominal_atomic_percent": {"Ga": 10.83, "In": 5.78, "O": 63.9, "Sn": 19.49}, "method": "The learned potential PET-MAD-S 1.6 cooled 6 melts of about 98 atoms (starting temperature 3300 to 3900 K) at 73 to 85 K/ps, with its pressure corrected to DFT's, to 45% of their starting temperature, and then to 300 K in a few ps. r²SCAN+rVV10 then relaxed each glass's atoms and volume at 0 K. Springs kept the hot anions from pairing. So fast a quench leaves more disorder than a real glass has, and the composition may really crystallise or unmix. VASP then calculated the cells in r²SCAN+rVV10 at one k-point, without spin. A cell counts as relaxed if no force is over 0.15 eV/Å. A learned potential proposes how the ions follow a strain or a field, and directions in which it slides are pinned. That can leave one cell's modulus a fifth too high. The moduli are Voigt's averages, an upper bound. Neighbours are counted within 1.32 times the cation's usual distance to its three nearest anions, and their means are over the cations. The mean bond length averages each kind of bond's median. The formation energy is from the elements' crystals and molecules, whose runs had their own cutoff and k-meshes, with no correction. The electrons' responses are plain r²SCAN's. ε∞ is from our DFT code, by perturbation theory on a 3×3×3 mesh, with the cells as VASP had relaxed them. The ions' part of κ is VASP's, with Born charges from a finite field at one k-point. The spectrum is VASP's, of independent electrons on a 3×3×3 mesh, with the empty bands raised by HSE06's shift. Tauc's line is fitted where α is 30,000 to 200,000 per cm, and no gap is given where it ends well below the cells' lowest transitions. The index is at 633 nm, from our DFT code's ε∞, with that spectrum's dispersion.", "check_against_measurements": {"summary": "Against measurements on dense films and bulk glasses of oxides and oxynitrides, this method's mean error, and its root-mean-square error in a change, were: density 1% low and 5% (45 cases); Young's modulus 18% low and 21% (29 cases); index 1% high and 3% (34 cases); dielectric constant κ 3% low and 37% (76 cases); Tauc gap 13% low and 23% (31 cases, and 1 with no value). Over amorphous materials of all sorts, they were 1% high and 2% for 50 bond lengths, and 1% high and 13% for 53 coordination numbers. No formation energy or thermal conductivity was compared. Those cases had ε∞ from VASP's finite field at one k-point, so the index and κ with our DFT code's ε∞ haven't been compared with measurements.", "properties": {"density": {"bar": "met", "least_change_taken_as_resolved": "12%"}, "Young's modulus": {"bar": "missed, with an error in a change of 21% (23% among films), against a bar of 11% and 64% for predicting no change", "least_change_taken_as_resolved": "26%"}, "refractive index": {"bar": "missed, with an error in a change of 4.1% among films, against a bar of 3.5% and 19% for predicting no change", "least_change_taken_as_resolved": "7%"}, "dielectric constant κ": {"bar": "missed, with an error in a change of 37% (45% among films), against a bar of 15% and 90% for predicting no change", "least_change_taken_as_resolved": "57%"}, "mean bond length": {"bar": "missed, with an error in a change of 2.7% among films, against a bar of 2% and 22% for predicting no change", "least_change_taken_as_resolved": "4%"}, "mean coordination number": {"bar": "missed, with an error in a change of 13% (15% among films), against a bar of 10% and 69% for predicting no change", "least_change_taken_as_resolved": "17%"}}}, "density_g_per_cm3": {"mean": 6.335, "standard_error": 0.063, "cells": 6}, "youngs_modulus_gpa": {"mean": 127.079, "standard_error": 3.434, "cells": 6}, "refractive_index": {"mean": 2.088, "standard_error": 0.014, "cells": 4}, "static_dielectric_constant": {"mean": 14.156, "standard_error": 0.665, "cells": 4}, "tauc_gap_ev": {"mean": 2.431, "standard_error": 0.027, "cells": 4}, "mean_coordination": {"mean": 5.547, "standard_error": 0.052, "cells": 6}, "mean_bond_length_angstrom": {"mean": 2.043, "standard_error": 0.004, "cells": 6}, "formation_energy_ev_per_atom": {"mean": -1.819, "standard_error": 0.002, "cells": 6}, "reuss_lower_bound_on_youngs_modulus_gpa": 118.164, "neighbours": {"Ga": {"O": {"number": 4.906, "median_distance_angstrom": 1.919}}, "In": {"O": {"number": 5.941, "median_distance_angstrom": 2.171}}, "O": {"Ga": {"number": 0.837, "median_distance_angstrom": 1.919}, "In": {"number": 0.539, "median_distance_angstrom": 2.171}, "Sn": {"number": 1.76, "median_distance_angstrom": 2.063}}, "Sn": {"O": {"number": 5.789, "median_distance_angstrom": 2.063}}}, "spectrum": {"note": "Near and below the gap it includes the defect states that so fast a quench leaves.", "photon_energy_ev": [1.4, 1.9, 2.4, 2.9, 3.4, 3.9, 4.4, 4.9, 5.4], "epsilon_2": [0.0, 0.0, 0.034, 0.149, 0.384, 0.699, 0.998, 1.268, 1.534]}, "notes_on_the_results": {"remarks": ["HSE06's highest filled and lowest empty levels at Γ, which may be a defect's, lie 2.32, 2.30, 2.32, 2.39 eV apart in the cells. It puts the six levels on each side of the gap 1.13 eV further apart, on average, than r²SCAN does.", "Tauc's line is fitted to the cells' mean r²SCAN spectrum of independent electrons, raised by that much, where α is 30,000 to 200,000 cm⁻¹. α first reaches 10,000 cm⁻¹ at 2.90 eV and 100,000 cm⁻¹ at 4.45 eV.", "The cells' own indices are 2.118, 2.058, 2.104, 2.071, and those cells' mean density is 6.291 g/cm³."]}, "run_times": ["r²SCAN response to a field in our DFT code, 4 runs (97 atoms): 26 to 29 s each on one H100."]}